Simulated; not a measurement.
{"formula": "La4Rh2Cu", "space_group": "Cm", "property": "relaxed structure and formation energy", "method": {"name": "r²SCAN", "program": "dft", "known_error": "On alloys and other crystals with few anions or none in our tests, it missed measured formation enthalpies by 0.05 eV per atom and volumes by 1.5% on average. Its competing phases and elements may have used any of our builds. Put on one zero, their energies agreed within 0.13 meV per atom in nine of ten, but about one magnetic run in fifty ended in another state."}, "notes": ["The hull is built from a list of measured and predicted phases of these elements, in the same method. Most of those were relaxed by a learned potential and then loosely by DFT, which in a few left the potential's cell as it was.", "In our tests the cohesive energies of 22 transition metals missed by 0.4 eV per atom on average, and a compound carries its elements' errors in proportion.", "The states at the Fermi level are averaged over about 0.1 eV.", "A label such as La1 counts that element's sites, in the structure's order.", "The formation energy is relative to double hcp La, fcc Rh and fcc Cu.", "Our list of phases has no other structure of this formula, so none was compared."], "structure": {"cell": {"a": 11.806, "b": 8.996, "c": 7.736, "beta": 110.27}, "sites": [["La", "2a", 0, 0, 0], ["La", "2a", 0.0041, 0, 0.5167], ["La", "2a", 0.4946, 0, 0.9937], ["La", "2a", 0.5077, 0, 0.5209], ["La", "4b", 0.232, 0.238, 0.8774], ["La", "4b", 0.246, 0.2353, 0.3836], ["Rh", "2a", 0.271, 0, 0.6419], ["Rh", "2a", 0.2802, 0, 0.1572], ["Rh", "4b", 0.4631, 0.2535, 0.7365], ["Cu", "2a", 0.7818, 0, 0.1573], ["Cu", "2a", 0.7902, 0, 0.648]], "relaxed_in": "r²SCAN", "before_relaxation": {"source": "a calculated one from the Alexandria database", "space_group": "Cm", "cell": {"a": 11.909, "b": 8.988, "c": 7.797, "beta": 110.66}, "sites": [["La", "2a", 0, 0, 0], ["La", "2a", 0.0013, 0, 0.5171], ["La", "2a", 0.4945, 0, 0.9951], ["La", "2a", 0.5042, 0, 0.5198], ["La", "4b", 0.2298, 0.2383, 0.8775], ["La", "4b", 0.2402, 0.2348, 0.3829], ["Rh", "2a", 0.2688, 0, 0.6443], ["Rh", "2a", 0.2805, 0, 0.1571], ["Rh", "4b", 0.4612, 0.2529, 0.7371], ["Cu", "2a", 0.781, 0, 0.1564], ["Cu", "2a", 0.7864, 0, 0.6479]]}}, "values": {"formation_energy_eV_per_atom": -0.51, "energy_above_hull_meV_per_atom": 47, "cohesive_energy_eV_per_atom": 4.87, "band_gap_eV": 0.0, "states_at_fermi_level_per_eV_per_atom": 0.74, "unenhanced_sommerfeld_coefficient_mJ_per_K2_per_mol_of_atoms": 1.74, "density_g_per_cm3": 7.11, "volume_Å3_per_atom": 27.53, "magnetic_order": "none", "dimensions_of_bonding": 3, "is_polar": true, "nearest_neighbours_Å": {"La–Rh": 2.86, "Rh–Cu": 2.93, "La–Cu": 2.98}, "neighbours": {"La1": "3 Rh (2 at 2.94 and 1 at 3.10 Å), 2 Cu at 2.98 and 3.21 Å and 8 La at 3.76 to 3.98 Å", "La2": "3 Rh (2 at 2.93 and 1 at 2.96 Å), 2 Cu at 3.03 and 3.09 Å and 8 La at 3.72 to 3.98 Å", "La3": "4 Rh (2 at 2.96, 1 at 3.07 and 1 at 3.20 Å), 1 Cu at 3.18 Å and 6 La at 3.62 to 4.03 Å", "La4": "4 Rh (2 at 2.98, 1 at 3.15 and 1 at 3.24 Å), 1 Cu at 3.13 Å and 8 La at 3.59 to 4.10 Å", "La5": "4 Rh at 2.95 to 3.27 Å, 2 Cu at 3.12 and 3.17 Å and 8 La at 3.62 to 4.00 Å", "La6": "3 Rh (2 at 2.86 and 1 at 3.03 Å), 2 Cu at 3.06 and 3.07 Å and 6 La at 3.59 to 3.97 Å", "Rh1": "7 La at 2.86 to 3.24 Å and 2 Rh at 3.12 Å", "Rh2": "7 La at 2.86 to 3.20 Å", "Rh3": "1 Cu at 2.93 Å, 7 La at 2.93 to 3.27 Å and 1 Rh at 3.12 Å", "Cu1": "7 La at 3.07 to 3.21 Å", "Cu2": "2 Rh at 2.93 Å and 7 La at 2.98 to 3.17 Å"}, "shortest_distances_of_other_pairs_Å": {"Cu–Cu": 3.76}, "lowest_mixture_of_other_formulas": [{"formula": "La5Rh3", "space_group": "P-1", "share_of_atoms": 0.667, "formation_energy_eV_per_atom": -0.67, "structure_is_from": "Alexandria"}, {"formula": "LaCu2", "space_group": "P6/mmm", "share_of_atoms": 0.214, "formation_energy_eV_per_atom": -0.195, "structure_is_from": "the Materials Project"}, {"formula": "La7Rh3", "space_group": "P6_3mc", "share_of_atoms": 0.119, "formation_energy_eV_per_atom": -0.572, "structure_is_from": "the Materials Project"}], "energy_above_that_mixture_meV_per_atom": 47}, "notes_on_the_results": {"notes": ["DFT reaches this structure both by itself and after a learned potential has taken the relaxation's first steps. No distortion of lower symmetry was looked for, except any that an order of spins or orbitals brings, so the crystal may be unstable against one.", "No lower state came from starting with parallel or opposed spins."]}, "run_times": {"relaxation_and_ground_state": ["The learned potential PET-MAD, first guess at the structure, which DFT may not use (14 atoms): 12 s on 4 vCPUs (Intel Xeon).", "r²SCAN single point, 2 runs (14 atoms, 24 k-points, spin-polarised): 80 s to 2.9 min each on 4 vCPUs (AMD EPYC).", "r²SCAN single point, 14 runs (14 atoms): from 14 s (105 k-points, light settings) to 61 s (105 k-points, spin-polarised, light settings) on 16 vCPUs (AMD EPYC), summing to 8.3 min.", "r²SCAN relaxation, 2 runs (14 atoms): 20 s (45 k-points, 5 steps) and 37 s (100 k-points, 7 steps) on 16 vCPUs (AMD EPYC).", "r²SCAN single point with band energies (14 atoms, 120 k-points, bands at 172 k-points): 60 s on 16 vCPUs (AMD EPYC).", "Together these used 3.0 vCPU-hours."]}}